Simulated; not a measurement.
{"formula": "ScAl3", "space_group": "I4/mmm", "property": "plasma frequency and Fermi velocity", "method": {"name": "r²SCAN", "program": "The DFT code and BoltzTraP2 26.3.1", "known_error": "In our tests on 28 metals, its plasma frequencies missed the measured ones by 13% in the median and were mostly too high, most of all in the magnets Fe and FeSn, at 1.7 and 2.6 times the measured."}, "notes": ["BoltzTraP2 interpolated the bands from 278 irreducible k-points. The sums over the Fermi surface are at 300 K, without spin–orbit coupling. The plasma frequency is Drude's, unscreened. All electrons are taken to have one mean free path λ, which isn't calculated. Correlations that make electrons heavier are left out."], "structure": {"cell": {"a": 4.004, "c": 8.767}, "sites": [["Sc", "2a", 0, 0, 0], ["Al", "2b", 0, 0, 0.5], ["Al", "4d", 0, 0.5, 0.25]], "relaxed_in": "r²SCAN", "starting_structure": "a calculated one from the Alexandria database"}, "values": {"plasma_frequency_eV": 6.2, "rms_fermi_velocity_1e5_m_per_s": 7.44, "resistivity_times_mean_free_path_1e-16_ohm_m2": 9.67, "lowest_plasma_frequency_eV": 5.82, "highest_plasma_frequency_eV": 6.89, "resistivity_times_mean_free_path_along_best_axis_1e-16_ohm_m2": 7.75, "resistivity_times_mean_free_path_along_worst_axis_1e-16_ohm_m2": 11.0}, "ground_state": {"method": "r²SCAN", "program": "dft", "energy_above_hull_meV_per_atom": 105, "magnetic_order": "none"}, "notes_on_the_results": {"notes": ["The plasma frequency is 5.82 eV in the ab plane and 6.89 along c, with a root mean square of 6.20. On their own k-mesh, these sums have 0.47 states per eV and atom at the Fermi level.", "The resistivity times λ is 11.0 × 10⁻¹⁶ Ω m² in the ab plane and 7.75 along c, with a harmonic mean of 9.67.", "The remaining notes are on the crystal's structure and ground state.", "The crystal lies 105 meV per atom above another structure of this formula, one from the Materials Project in space group Pm-3m."]}, "run_times": {"this_property": ["r²SCAN single point with band energies, 3 runs (4 atoms, 600 k-points): from 8 s (bands at 105 k-points) to 11 s (bands at 278 k-points) on 4 vCPUs (AMD EPYC), summing to 27 s.", "BoltzTraP2, band interpolation and Boltzmann transport, 2 runs (4 atoms, 3 bands): 11 s (105 irreducible k-points) and 13 s (278 irreducible k-points) on 4 vCPUs (Intel Xeon).", "Together these used 3.4 vCPU-minutes."]}}